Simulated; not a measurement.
{"formula": "Zr3Pt5", "space_group": "P4/mmm", "property": "plasma frequency and Fermi velocity", "method": {"name": "r²SCAN", "program": "The DFT code and BoltzTraP2 26.3.1", "known_error": "In our tests on 28 metals, its plasma frequencies missed the measured ones by 13% in the median and were mostly too high, most of all in the magnets Fe and FeSn, at 1.7 and 2.6 times the measured."}, "notes": ["BoltzTraP2 interpolated the bands from 889 irreducible k-points. The sums over the Fermi surface are at 300 K, without spin–orbit coupling. The plasma frequency is Drude's, unscreened. All electrons are taken to have one mean free path λ, which isn't calculated. Correlations that make electrons heavier are left out."], "structure": {"cell": {"a": 3.497, "c": 11.636}, "sites": [["Zr", "1a", 0, 0, 0], ["Zr", "2h", 0.5, 0.5, 0.3591], ["Pt", "1b", 0, 0, 0.5], ["Pt", "2g", 0, 0, 0.2551], ["Pt", "2h", 0.5, 0.5, 0.1207]], "relaxed_in": "r²SCAN", "starting_structure": "a calculated one from the Alexandria database"}, "values": {"plasma_frequency_eV": 4.15, "rms_fermi_velocity_1e5_m_per_s": 5.5, "resistivity_times_mean_free_path_1e-16_ohm_m2": 16.3, "lowest_plasma_frequency_eV": 3.26, "highest_plasma_frequency_eV": 4.52, "resistivity_times_mean_free_path_along_best_axis_1e-16_ohm_m2": 13.6, "resistivity_times_mean_free_path_along_worst_axis_1e-16_ohm_m2": 27.2}, "ground_state": {"method": "r²SCAN", "program": "dft", "energy_above_hull_meV_per_atom": 36, "magnetic_order": "none"}, "notes_on_the_results": {"notes": ["The plasma frequency is 4.52 eV in the ab plane and 3.26 along c, with a root mean square of 4.15. On their own k-mesh, these sums have 0.39 states per eV and atom at the Fermi level.", "The resistivity times λ is 13.6 × 10⁻¹⁶ Ω m² in the ab plane and 27.2 along c, with a harmonic mean of 16.3."]}, "run_times": {"this_property": ["r²SCAN single point with band energies, 2 runs (8 atoms, 324 k-points): 15 s (bands at 70 k-points) and 16 s (bands at 140 k-points) on 4 vCPUs (AMD EPYC).", "r²SCAN single point with band energies, 5 runs (8 atoms, 324 k-points): from 11 s (bands at 360 k-points) to 20 s (bands at 889 k-points) on 16 vCPUs (AMD EPYC), summing to 67 s.", "BoltzTraP2, band interpolation and Boltzmann transport, 4 runs (8 atoms, 5 bands): from 5 s (70 irreducible k-points) to 11 s (889 irreducible k-points) on 4 vCPUs (AMD EPYC), summing to 29 s.", "Together these used 22 vCPU-minutes."]}}